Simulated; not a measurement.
{"title": "Later ligand exchange, on amorphous SiO₂ with 4.1 OH per nm²: first Si(OMe)₄ binds at O–H and loses OMe as MeOH; and in this step the grafted group loses OMe as MeOH to another O–H", "sort": "later ligand exchange", "process": "Steps of this sort occur in a precursor's half-cycle of atomic layer deposition. These molecules and this surface are one of many combinations that were calculated for comparison, and need not be a working process.", "equation": "O–H* + O–Si(OMe)₃* → (O)₂Si(OMe)₂* + MeOH", "notation": "A star marks what is bound to the surface. The atoms before a grafted atom count the surface's hydrogens that its ligands have taken, and it may be bonded to more. OMe is methoxo.", "surface": "amorphous SiO₂ with 4.1 OH per nm², carrying the product of O–H* + Si(OMe)₄ → O–Si(OMe)₃* + MeOH. Its Si atom is bonded to one O of the face's own", "molecules": ["Si(OMe)₄, tetramethoxysilane", "MeOH, methanol"], "series": [{"series": "on amorphous SiO₂ with 4.1 OH per nm²: first M(OMe)₄ binds at O–H and loses OMe as MeOH; and in this step the grafted group loses OMe as MeOH to another O–H", "what_changes": "the central atom M", "here": "Si"}, {"series": "on amorphous SiO₂ with 4.1 OH per nm²: first SiL₄ binds at O–H and loses L as HL; and in this step the grafted group loses L as HL to another O–H", "what_changes": "the ligand L", "here": "OMe"}, {"series": "on amorphous SiO₂ with 4.1 OH per nm²: first a precursor of Si binds at O–H and loses OMe as MeOH; and in this step the grafted group loses OMe as MeOH to another O–H", "what_changes": "the rest of the precursor", "here": "Si(OMe)₄"}, {"series": "on amorphous SiO₂ with 4.1 OH per nm²: Si(OMe)₄ loses one OMe after another, the first as it arrives from the gas", "what_changes": "the number of ligands already lost", "here": 1}], "method": {"slab": "The slab was cut from a glass that the learned potential PET-MAD-S 1.6 quenched from the melt, and that r²SCAN+rVV10 relaxed to zero stress. Its lower part is held, and the cut bonds there are capped with H or OH. That potential chose which silanols to condense, and annealed the top, and r²SCAN+rVV10 then chose among several forms. This is one patch of 1.5 nm² of one glass, whose sites differ from each other and from other patches'. It has strained small rings, and hollows about 5 Å deep. The first exchange was kept to silanols with another Si's within 3.2 Å, so that a second is in reach. For this record DFT relaxed all but the 34 held atoms of the slab's 116 (Si₃₀C₃H₂₀O₆₃), in a periodic cell of 12.05 by 12.04 Å at 91° (1.45 nm²) that is 27.5 Å high. Any DFT that went into making the slab beforehand, as for its lattice constants, was done in our DFT code, another plane-wave PAW code.", "dft": "Plane-wave PAW DFT in VASP 6.6.1, with a cutoff of 500 eV, the Γ point alone, Gaussian smearing of 0.01 eV and a dipole correction. Each gas is one molecule in a box, at the same cutoff. The PAW datasets are VASP's C_GW_new, H_GW, O_GW_new and Si, whose projectors are applied in real space on slabs. Structures were converged on r²SCAN+rVV10's own forces, to 0.03 eV/Å unless a doubt says otherwise, by our optimiser, in which a learned potential only chooses the next point. Each energy is then a single point from a fresh start, with its total moment held at a whole number. Where a closed shell on a slab had orbitals that polarise easily, or a narrow gap, a start with opposed moments was tried too, and a triplet if that won, if the gap was narrow or, in r²SCAN+rVV10, if one atom had filled and empty levels close together. A molecule with a small gap was tried at other total moments. Other methods began from r²SCAN+rVV10's moments, and on a slab kept an open shell's total. The lowest state is given, and that search can miss a lower one. The values in HSE06-D3(BJ), rev-vdW-DF2 and RPBE are such single points on r²SCAN+rVV10's structures, and not those methods' own minima or saddles. RPBE has no dispersion term, so can put a state that dispersion binds, as it does a large adsorbed molecule, far too high. Short launches in RPBE start each run, seed its spins, and print the charges of r²SCAN+rVV10's orbitals, which they then hold still. Their energies and forces, of which VASP can warn, aren't used.", "search": "Paths were searched with the potential PET-MAD (PET-MAD-S 1.6, learned from r²SCAN without spin), with D3(BJ) added. From 15 choices of reacting atoms it relaxed 224 poses with the bonds half made, tried to climb from 32 of them to saddles, and drove the bonds from 20 other starts, and found 51 paths, repeats included. The choices were of these sorts: at an OH bonded to one Si, with that group's own hydrogen; at an OH bonded to one Si, whose proton is passed on by an OH bonded to one Si. A second learned potential made 189 further searches for saddles. The path that is given began as the second potential's proposal. 5 of the lowest paths were then tried in DFT. The record gives one that runs downhill from the gas if there is one, and otherwise the lowest, preferring those without side reactions. Each saddle has a negative curvature in DFT, and was followed down on both sides. A lower path, or another reaction altogether, may exist.", "clusters": "A value “on a cluster” is the slab's in HSE06-D3(BJ), plus the named method's less HSE06-D3(BJ)'s on CH14O6Si3, which is cut from each structure around the reacting atoms, with H on its 9 cut bonds. A gas is its own cluster. Those runs are PySCF's, all-electron and scalar-relativistic (X2C), with density fitting and no counterpoise correction. The functionals are in x2c-TZVPPall with added diffuse functions, and the VV10 and rVV10 terms are evaluated on densities that were converged without them. CCSD(T) is on restricted Hartree–Fock orbitals in x2c-TZVPPall, with a frozen core, and without the empty natural orbitals that MP2 and HSE06 hardly fill. MP2 adds those orbitals and the step to x2c-QZVPPall with diffuse functions, without extrapolating. Whatever the cluster leaves out, such as most of a molecule's binding by dispersion, stays the hybrid's. As a test of the cut, the change from r²SCAN+rVV10 to HSE06-D3(BJ) in the barrier differs by 0.02 eV between cluster and slab, or 2% of that value. In six other cases, ωB97M-V's values on a cluster lay a mean 0.07 eV (6%) from its values on the whole slab in our DFT code, mostly binding more, and 0.19 eV (25%) for one adsorption.", "zero_point_terms": "They are harmonic, from the vibrations of 15 atoms at and around the reacting bonds, with all the others held. Each is for r²SCAN+rVV10's own states, and needn't suit a method whose value is between others. DFT's are from central differences of 0.03 Å, which soften the turning of an X–H, so that a free H₂'s or HF's reads up to about 200i cm⁻¹. "}, "known_errors": ["This sort of step missed our check against measurements. Against 4 measured apparent activation energies, of silanes with silica's OH and of water with Al–CH₃, with zero-point terms added, r²SCAN+rVV10 was off by 0.27 eV on average (31% of their mean size), and too low in 2. On the same structures the error was 0.26 eV (30%) in HSE06-D3(BJ), 0.28 eV (33%) in rev-vdW-DF2, 0.48 eV (56%) in RPBE. Of 5 differences over 0.3 eV between those cases, r²SCAN+rVV10 had the right sign in 3, and was off by 0.45 eV (55%) on average. One reference was measured in supercritical CO₂, and one is our slope through two measured rates. No barrier of a metal precursor, or on a nitride, was checked. As a rough test of energies, one molecule's ligand exchanges in r²SCAN+rVV10 released this share of a whole cycle's measured heat, which includes the film's condensation: 72% for Al₂O₃. These checks, and any counts of repeated searches, are from calculations in our DFT code, another code. On our DFT code's structures for 81 cases, VASP's barriers and energies differed from that code's by a mean 0.016 eV in r²SCAN+rVV10 (1.4% of their mean size), by 0.009 eV or less in HSE06-D3(BJ) and RPBE (under 1%), and by 0.031 eV in rev-vdW-DF2 (3%). In the 38 quickest of 64 cases that were repeated whole, r²SCAN+rVV10's values differed by a median 0.013 eV (1%). But three of those searches ended with another path or site, and had values up to fourfold, or 1.5 eV, apart.", "In 97 random steps of this kind, searched with one potential, a second search with twice the tries found a path more than 0.1 eV lower, or one with no barrier, in 16, where barriers averaged 0.9 eV. Three slower ones hadn't ended, and neither search can find a mechanism that wasn't among its routes.", "In our DFT code, a finer k-mesh moved barriers and reaction energies by under 0.01 eV on average (under 1%), and by 0.17 eV at most.", "Energies are electronic ones, extrapolated to no smearing, with no zero-point, thermal or entropy terms and no spin–orbit coupling. They hold for this slab and coverage, and the slab's size wasn't varied for this case."], "reacting_bonds": {"site_and_mechanism": "at an OH bonded to one Si, whose proton is passed on by an OH bonded to one Si", "bonds_to_form": ["H99–O103", "Si101–O96", "H97–O98"], "bonds_to_break": ["O98–H99", "Si101–O103", "O96–H97"]}, "outcome": "Two saddles were found on the path.", "values": [{"quantity": "barrier", "definition": "The energy of saddle 1 less that of the surface before the step. It's the path's largest rise from a minimum to a later saddle. The path itself starts 0.13 eV above the latter, and no barrier between those two was calculated.", "eV": {"r²SCAN+rVV10": 1.12, "CCSD(T) on a cluster": 1.37, "HSE06-D3(BJ)": 1.27, "rev-vdW-DF2": 1.08, "RPBE": 1.54, "ωB97M-V on a cluster": 1.34}, "agreement": "The slab's 3 methods with dispersion span 0.19 eV, or 17% of r²SCAN+rVV10's value.", "zero_point_term_to_add_eV": {"r²SCAN+rVV10": -0.12}}, {"quantity": "reverse barrier", "definition": "The energy of saddle 1 less that of the path's end. It's the largest such rise on the way back from the path's end.", "eV": {"r²SCAN+rVV10": 0.8, "CCSD(T) on a cluster": 1.01, "HSE06-D3(BJ)": 0.9, "rev-vdW-DF2": 0.74, "RPBE": 1.24, "ωB97M-V on a cluster": 0.96}, "agreement": "The slab's 3 methods with dispersion span 0.16 eV, or 20% of r²SCAN+rVV10's value.", "zero_point_term_to_add_eV": {"r²SCAN+rVV10": -0.12}}, {"quantity": "reaction energy", "definition": "The energy of the products apart less that of the surface before the step. It's negative where the step releases energy. The surface after was relaxed from this path's end, and may not be in its lowest form.", "eV": {"r²SCAN+rVV10": 0.67, "CCSD(T) on a cluster": 0.67, "HSE06-D3(BJ)": 0.69, "rev-vdW-DF2": 0.65, "RPBE": 0.32, "ωB97M-V on a cluster": 0.69}, "agreement": "The slab's 3 methods with dispersion agree on the sign, and span 0.04 eV, or 6% of r²SCAN+rVV10's value. RPBE, without dispersion, has the same sign as r²SCAN+rVV10.", "zero_point_term_to_add_eV": {"r²SCAN+rVV10": -0.05}}, {"quantity": "reaction energy before anything leaves", "definition": "The energy of the path's end less that of the surface before the step.", "eV": {"r²SCAN+rVV10": 0.32, "CCSD(T) on a cluster": 0.36, "HSE06-D3(BJ)": 0.37, "rev-vdW-DF2": 0.34, "RPBE": 0.3, "ωB97M-V on a cluster": 0.38}, "agreement": "The slab's 3 methods with dispersion agree on the sign, and span 0.05 eV, or 16% of r²SCAN+rVV10's value. RPBE, without dispersion, has the same sign as r²SCAN+rVV10.", "zero_point_term_to_add_eV": {"r²SCAN+rVV10": 0.0}}, {"quantity": "desorption energy of what leaves", "definition": "The energy of the products apart less that of the path's end. It includes the surface's relaxation afterwards, and no barrier to it was searched for.", "eV": {"r²SCAN+rVV10": 0.35, "CCSD(T) on a cluster": 0.31, "HSE06-D3(BJ)": 0.32, "rev-vdW-DF2": 0.31, "RPBE": 0.02, "ωB97M-V on a cluster": 0.31}, "agreement": "The slab's 3 methods with dispersion agree on the sign, and span 0.04 eV, or 11% of r²SCAN+rVV10's value.", "zero_point_term_to_add_eV": {"r²SCAN+rVV10": -0.04}}], "rate_constants": {"about": "log₁₀ of rates in s⁻¹ over one saddle at one site, by harmonic transition-state theory. Each takes its method's energies, and r²SCAN+rVV10's quantum vibrations of the atoms that the zero-point terms cover, with those under 50 cm⁻¹ raised to that. The spread is that of the methods with dispersion. It isn't the whole error, since tunnelling, other paths, anharmonic motion and the other atoms' entropy are left out. None is given where a barrier is too low for the theory, or from a molecule that the method binds by under 3kT. They haven't been checked against measurements, and aren't rates of growth or etching.", "tables": [{"of": "From the surface before the step over saddle 1.", "rates": [{"celsius": 100, "log10_per_second": {"r²SCAN+rVV10": -1.7, "CCSD(T) on a cluster": -5.0, "HSE06-D3(BJ)": -3.7, "rev-vdW-DF2": -1.1, "RPBE": -7.3, "ωB97M-V on a cluster": -4.6}, "spread_in_decades": 3.9}, {"celsius": 200, "log10_per_second": {"r²SCAN+rVV10": 1.0, "CCSD(T) on a cluster": -1.6, "HSE06-D3(BJ)": -0.5, "rev-vdW-DF2": 1.5, "RPBE": -3.4, "ωB97M-V on a cluster": -1.2}, "spread_in_decades": 3.1}, {"celsius": 300, "log10_per_second": {"r²SCAN+rVV10": 2.8, "CCSD(T) on a cluster": 0.7, "HSE06-D3(BJ)": 1.5, "rev-vdW-DF2": 3.2, "RPBE": -0.8, "ωB97M-V on a cluster": 1.0}, "spread_in_decades": 2.5}, {"celsius": 400, "log10_per_second": {"r²SCAN+rVV10": 4.1, "CCSD(T) on a cluster": 2.3, "HSE06-D3(BJ)": 3.0, "rev-vdW-DF2": 4.4, "RPBE": 1.0, "ωB97M-V on a cluster": 2.5}, "spread_in_decades": 2.1}]}, {"of": "Backwards from the path's end over saddle 1. The molecule can desorb instead, so this doesn't rank gases by how readily they react.", "rates": [{"celsius": 100, "log10_per_second": {"r²SCAN+rVV10": 1.9, "CCSD(T) on a cluster": -0.9, "HSE06-D3(BJ)": 0.6, "rev-vdW-DF2": 2.8, "RPBE": null, "ωB97M-V on a cluster": -0.2}, "spread_in_decades": 3.7}, {"celsius": 200, "log10_per_second": {"r²SCAN+rVV10": 3.7, "CCSD(T) on a cluster": 1.5, "HSE06-D3(BJ)": 2.7, "rev-vdW-DF2": 4.4, "RPBE": null, "ωB97M-V on a cluster": 2.0}, "spread_in_decades": 2.9}, {"celsius": 300, "log10_per_second": {"r²SCAN+rVV10": 4.9, "CCSD(T) on a cluster": 3.1, "HSE06-D3(BJ)": 4.0, "rev-vdW-DF2": 5.5, "RPBE": null, "ωB97M-V on a cluster": 3.5}, "spread_in_decades": 2.4}, {"celsius": 400, "log10_per_second": {"r²SCAN+rVV10": 5.7, "CCSD(T) on a cluster": 4.2, "HSE06-D3(BJ)": 5.0, "rev-vdW-DF2": 6.2, "RPBE": null, "ωB97M-V on a cluster": 4.5}, "spread_in_decades": 2.0}]}]}, "notes": ["A separate search over sites and conformers found no product of this equation alone that lies more than 0.05 eV below this path's.", "HSE06-D3(BJ)'s exact exchange is on VASP's coarser grid (PRECFOCK = Fast). "], "states": {"about": "All of these are r²SCAN+rVV10's, unless a key names another method. An atom's number is its place in the cell, and a bonded neighbour is any atom within about 1.3 times the sum of the covalent radii, which at a saddle can be a mere contact. Energies count from the surface before the step, with any arriving gas far away. An imaginary wavenumber is from DFT's curvature along a direction that the optimiser's model gave, so its size is roughly a lower limit. Stiff vibrations are the harmonic ones above 1300 cm⁻¹, of the atoms around the reacting bonds alone. A slab's gap and edges are those of the whole thin slab at its k-points, surface states and underside included, so they aren't the material's own. Where a molecule has no bound empty level, its LUMO is a state of its box. The dipole is the whole cell's, and is positive where its positive end is on top. Bader's charges are from VASP's smooth valence density, in basins that critic2 found, and in tests lay up to 0.23 e from those of our DFT code (about 6% of Si's, and 10% of H's). ", "in_order": [{"state": "the surface before the step", "is": "a minimum", "energy_eV": 0.0, "lengths_Å": {"H99–O103": 2.99, "Si101–O96": 3.75, "H97–O98": 2.7, "O98–H99": 0.98, "Si101–O103": 1.63, "O96–H97": 0.98}, "stiff_vibrations_per_cm": [1475, 1482, 1496, 3023, 3101, 3154, 3399, 3472], "bonded_neighbours_Å": {"O96": "H97 0.98, Si72 1.62", "H97": "O96 0.98", "O98": "H99 0.98, Si74 1.60", "H99": "O98 0.98", "Si101": "O100 1.61, O113 1.61, O108 1.62, O103 1.63", "O103": "C102 1.44, Si101 1.63"}, "bader_charges_e": {"O96": -1.49, "H97": 0.69, "O98": -1.51, "H99": 0.71, "Si101": 3.23, "O103": -1.4}, "gap_eV": {"r²SCAN+rVV10": 6.13, "HSE06-D3(BJ)": 7.21}, "band_edges_from_the_vacuum_eV": {"r²SCAN+rVV10": {"highest_filled": -7.53, "lowest_empty": -1.41}, "HSE06-D3(BJ)": {"highest_filled": -8.42, "lowest_empty": -1.21}}, "dipole_e_Å": -0.09}, {"state": "the path's start", "is": "a minimum", "energy_eV": 0.13, "lengths_Å": {"H99–O103": 1.79, "Si101–O96": 3.58, "H97–O98": 1.87, "O98–H99": 0.98, "Si101–O103": 1.64, "O96–H97": 0.97}}, {"state": "saddle 1", "is": "a saddle", "energy_eV": 1.12, "lengths_Å": {"H99–O103": 1.24, "Si101–O96": 1.91, "H97–O98": 1.31, "O98–H99": 1.14, "Si101–O103": 1.76, "O96–H97": 1.13}, "angles_deg": {"O98–H99–O103": 158, "Si101–O103–H99": 120, "O103–Si101–O96": 83, "H97–O96–Si101": 111, "H99–O98–H97": 81, "O96–H97–O98": 163}, "imaginary_wavenumber_per_cm": 583, "bonded_neighbours_Å": {"O96": "H97 1.13, Si72 1.67, Si101 1.91", "H97": "O96 1.13", "O98": "H99 1.14, Si74 1.61", "H99": "O98 1.14, O103 1.24", "Si101": "O113 1.63, O100 1.68, O108 1.68, O103 1.76, O96 1.91", "O103": "H99 1.24, C102 1.43, Si101 1.76"}, "bader_charges_e": {"O96": -1.54, "H97": 0.66, "O98": -1.46, "H99": 0.67, "Si101": 3.23, "O103": -1.33}, "gap_eV": {"r²SCAN+rVV10": 5.36, "HSE06-D3(BJ)": 6.42}, "dipole_e_Å": -0.28}, {"state": "intermediate 1", "is": "a minimum", "energy_eV": 0.64, "lengths_Å": {"H99–O103": 0.99, "Si101–O96": 1.71, "H97–O98": 0.99, "O98–H99": 1.64, "Si101–O103": 1.98, "O96–H97": 1.71}}, {"state": "saddle 2", "is": "a saddle", "energy_eV": 0.69, "lengths_Å": {"H99–O103": 0.97, "Si101–O96": 1.67, "H97–O98": 0.98, "O98–H99": 1.84, "Si101–O103": 2.4, "O96–H97": 1.73}, "angles_deg": {"O98–H99–O103": 139, "Si101–O103–H99": 105, "O103–Si101–O96": 80, "H97–O96–Si101": 109, "H99–O98–H97": 80, "O96–H97–O98": 159}, "bonded_neighbours_Å": {"O96": "Si72 1.64, Si101 1.67", "H97": "O98 0.98", "O98": "H97 0.98, Si74 1.61", "H99": "O103 0.97", "Si101": "O113 1.62, O108 1.65, O96 1.67, O100 1.67", "O103": "H99 0.97, C102 1.42"}, "bader_charges_e": {"O96": -1.61, "H97": 0.69, "O98": -1.49, "H99": 0.66, "Si101": 3.22, "O103": -1.21}, "gap_eV": {"r²SCAN+rVV10": 5.38, "HSE06-D3(BJ)": 6.49}, "dipole_e_Å": -0.11}, {"state": "the path's end", "is": "a minimum", "energy_eV": 0.32, "lengths_Å": {"H99–O103": 0.97, "Si101–O96": 1.67, "H97–O98": 0.98, "O98–H99": 1.99, "Si101–O103": 3.69, "O96–H97": 1.75}, "bonded_neighbours_Å": {"O96": "Si72 1.64, Si101 1.67", "H97": "O98 0.98", "O98": "H97 0.98, Si74 1.61", "H99": "O103 0.97", "Si101": "O113 1.60, O108 1.62, O100 1.63, O96 1.67", "O103": "H99 0.97, C102 1.42"}, "bader_charges_e": {"O96": -1.62, "H97": 0.7, "O98": -1.5, "H99": 0.63, "Si101": 3.22, "O103": -1.19}, "gap_eV": {"r²SCAN+rVV10": 4.69, "HSE06-D3(BJ)": 5.84}, "dipole_e_Å": -0.47}, {"state": "the surface after the step", "is": "a minimum", "lengths_Å": {"Si101–O96": 1.66, "H97–O98": 0.97, "O96–H97": 1.82}, "stiff_vibrations_per_cm": [3631], "bonded_neighbours_Å": {"O96": "Si72 1.64, Si101 1.66", "H97": "O98 0.97", "O98": "H97 0.97, Si74 1.60", "Si101": "O113 1.61, O108 1.62, O100 1.63, O96 1.66"}, "bader_charges_e": {"O96": -1.62, "H97": 0.7, "O98": -1.5, "Si101": 3.23}, "gap_eV": {"r²SCAN+rVV10": 5.97, "HSE06-D3(BJ)": 7.05}, "band_edges_from_the_vacuum_eV": {"r²SCAN+rVV10": {"highest_filled": -7.6, "lowest_empty": -1.63}, "HSE06-D3(BJ)": {"highest_filled": -8.49, "lowest_empty": -1.45}}, "dipole_e_Å": -0.29}, {"state": "the leaving gas", "is": "a molecule of CH₄O", "lengths_Å": {"H99–O103": 0.96}, "stiff_vibrations_per_cm": [1367, 1467, 1488, 1501, 2983, 3037, 3109, 3797], "bonded_neighbours_Å": {"H99": "O103 0.96", "O103": "H99 0.96, C102 1.42"}, "bader_charges_e": {"H99": 0.61, "O103": -1.17}, "homo_lumo_gap_eV": {"r²SCAN+rVV10": 6.38, "HSE06-D3(BJ)": 7.05}}]}, "structures": {"about": "Positions in Å of the reacting groups and the atoms that hold them, with the vacuum along +z. The slab is periodic in its plane, so two bonded atoms may be printed a cell apart. The minima and saddles are r²SCAN+rVV10's.", "the path's start": "Si72 8.18 6.51 14.74; Si74 7.49 1.82 14.87; O96 8.22 5.23 15.69; H97 7.53 4.55 15.71; O98 7.52 2.75 16.19; H99 8.41 3.03 16.49; O100 11.24 5.22 15.71; Si101 11.42 4.17 16.91; C102 10.00 2.41 18.29; O103 10.03 3.34 17.18; H104 8.95 2.21 18.52; H105 10.49 1.47 18.00; H106 10.49 2.84 19.16; O108 12.50 3.02 16.51; O113 11.96 4.91 18.24", "saddle 1": "Si72 8.35 6.28 14.72; Si74 7.34 1.92 14.78; O96 8.78 4.88 15.53; H97 7.96 4.11 15.61; O98 7.29 3.04 15.94; H99 8.06 3.04 16.79; O100 11.19 5.45 15.76; Si101 10.20 4.53 16.76; C102 9.31 2.69 18.65; O103 9.04 3.41 17.45; H104 8.35 2.38 19.07; H105 9.93 1.82 18.44; H106 9.82 3.35 19.36; O108 11.31 3.26 16.78; O113 10.11 5.51 18.06", "saddle 2": "Si72 8.30 6.48 14.74; Si74 7.33 1.88 14.79; O96 8.58 5.16 15.68; H97 7.53 3.80 15.82; O98 7.24 2.89 16.04; H99 7.59 3.53 17.72; O100 11.12 5.48 15.88; Si101 9.81 5.01 16.80; C102 8.21 4.08 19.50; O103 7.93 4.35 18.13; H104 7.33 3.68 20.01; H105 9.03 3.36 19.60; H106 8.50 5.02 19.96; O108 10.23 3.46 17.16; O113 9.80 6.04 18.05", "the path's end": "Si72 8.29 6.47 14.72; Si74 7.35 1.89 14.83; O96 8.55 5.14 15.66; H97 7.50 3.77 15.94; O98 7.15 2.87 16.09; H99 6.53 3.62 17.82; O100 11.14 5.37 15.80; Si101 9.85 4.84 16.65; C102 5.59 5.27 18.28; O103 6.67 4.35 18.44; H104 5.57 5.70 17.27; H105 4.62 4.81 18.50; H106 5.75 6.08 18.99; O108 10.07 3.26 16.90; O113 9.69 5.57 18.07"}, "run_times": ["search for the lowest product with the learned potential PET-MAD and D3(BJ), 2 runs (116 to 122 atoms): 591 to 813 s each on 16 vCPUs (AMD EPYC, Intel Xeon).", "first guesses at the step's saddles with the learned potential PET-MAD and D3(BJ), 2 runs (116 to 122 atoms): 627 to 711 s each on 16 vCPUs (AMD EPYC, Intel Xeon).", "relaxations with a learned potential, and not DFT, 2 runs (110 to 116 atoms): 18 to 63 s each on one shared H100.", "checks of the proposed structures with the learned potential PET-MAD and D3(BJ), 3 runs (116 to 122 atoms): 65 to 220 s each on 8 vCPUs (AMD EPYC).", "search for the step's paths with the learned potential PET-MAD and D3(BJ) (116 atoms): 5,518 s on 16 vCPUs (AMD EPYC).", "searches for saddles and their ends with a learned potential, and not DFT, 3 runs (116 atoms): 49 to 190 s each on one shared H100.", "single points of a molecule or a capped cluster in HSE06-D3(BJ), ωB97M-V, r²SCAN+rVV10, in a triple-zeta basis, in PySCF, 6 runs (6 to 24 atoms): 24 to 222 s each on 8 vCPUs (AMD EPYC, Intel Xeon).", "CCSD(T) of a molecule or a capped cluster in a triple-zeta basis, with MP2 in a quadruple-zeta one, in PySCF, 5 runs (18 to 24 atoms): 443 to 1,695 s each on 16 vCPUs (AMD EPYC, Intel Xeon).", "CCSD(T) of a molecule or a capped cluster in a triple-zeta basis, with MP2 in a quadruple-zeta one, in PySCF (6 atoms): 11 s on 8 vCPUs (Intel Xeon)."]}